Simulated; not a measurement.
{"material": "Nb₆C₅ on c-BN(110)", "family": "contacts to nitride semiconductors", "design": {"semiconductor": "c-BN", "face": "(110)", "contact": "Nb6C5"}, "name": "Nb₆C₅ on c-BN(110)", "semiconductor": "c-BN", "semiconductor_face": "(110)", "contact": "Nb6C5", "contact_structure": "relaxed from COD 1536531", "contact_space_group": "C2/m", "spin": "none, so any magnetic order is left out", "terminating_element": null, "segregated_element": null, "method": "Periodic cells of alternating semiconductor and contact, each with two interfaces and its own orientation of the contact, which takes the strain. The learned potential PET-MAD chose each cell's endings and arrangement. Our DFT code then relaxed all but the semiconductor's middle in r²SCAN (PAW, 480 eV). A barrier joins r²SCAN's Fermi level to the bulk's HSE06 band edges through the electrostatic potential in that middle, with spin–orbit coupling in the valence edge. It and the interface energy are means of the cell's two interfaces. The interface energy is against the bulk semiconductor and the strained contact, whose strain energy is the learned potential's, at the chemical potentials given, which are in the middle of any range that is left free, and against the pure element for any added atoms. That with no reservoir has each cell at the potentials that favour it least, of those that the two crystals allow. A relaxation has settled once its forces are under 0.12 eV/Å and the next step promises under 0.03 eV, or once they are under 0.35 eV/Å and two steps have gained under 0.03 eV.", "check_against_measurements": {"summary": "This method failed its comparison with measurements on such contacts. Against published electron barriers of 13 contacts on GaN and AlN, it was 1.16 eV off (root mean square), though studies of n-type and p-type layers differ by more than that among themselves. Within one study, the difference between two contacts was 1.00 eV off, which is worse than the 0.42 eV of predicting none. AlGaN₂, BN, most compounds and interface energies are unchecked. That comparison came before the search was made to favour stoichiometric faces, and a rerun of most of its cases was still worse than predicting none. The calculated gaps of GaN and AlN are 3.15 and 5.61 eV, against a measured 3.43 (Liu et al., MRS Proceedings) and 6.02 (Physical Review B 82, 075208, 2010). So these values are this method's, and aren't known to be a real contact's.", "properties": {}}, "notes": ["every interface is clean and at 0 K; the search lets the outer 3 to 4 Å of each crystal mix, which for a reactive metal can take up most or all of the contact, as that may be only 11 Å thick", "the search is short and can miss the lowest arrangement, and the barriers have no image lowering or band bending", "the k-mesh is shifted to leave out the zone's centre, so states at a band's very edge aren't sampled; a negative barrier means that the Fermi level lies in the band, and its size is rough", "VASP supplied the band edges' small steps from the k-mesh to the true extrema, and the spin–orbit shift", "in choosing the cells, any more or less N than a stoichiometric face has was priced at whichever end of the semiconductor's range of chemical potentials favours it least"], "electron_barrier_eV": 3.07, "hole_barrier_eV": 2.71, "hse06_band_gap_eV": 5.78, "interface_energy_J_per_m2": 4.42, "interface_energy_with_no_reservoir_J_per_m2": 4.77, "values_are": "means over the cells", "cells_without_a_result": 0, "barrier_standard_error_eV": 0.3, "barrier_standard_error_is": "from the difference between a cell's two interfaces", "chemical_potentials_against_the_elements_eV": {"B": -1.32, "N": -1.32, "Nb": -0.69, "C": -0.83}, "cells": [{"contact_face": "(010)", "contact_strains_percent": [-0.9, -1.4], "area_angstrom2": 55.4, "formula": "C27B90N90Nb36", "electron_barrier_eV": 3.09, "hole_barrier_eV": 2.7, "interface_energy_J_per_m2": 4.41, "rough_electron_barriers_at_the_semiconductors_upper_and_lower_faces_from_the_field_in_its_middle_eV": [3.49, 2.68], "k_mesh": [4, 4, 1], "largest_force_eV_per_angstrom": 0.232, "relaxation_settled": true, "thickest_mixed_layer_angstrom": 0.0, "contact_atoms": 63, "contact_atoms_over_3.6_angstrom_from_the_semiconductors": 43, "structure_from_the_learned_potential": {"lattice_angstrom": [[-5.11, 3.613, 0.0], [-5.11, -7.227, 0.0], [1.279, -2.754, 34.261]], "species": ["C", "C", "C", "C", "Nb", "Nb", "Nb", "Nb", "Nb", "Nb", "Nb", "Nb", "C", "C", "C", "C", "Nb", "Nb", "Nb", "Nb", "N", "N", "N", "N", "B", "N", "B", "N", "B", "B", "B", "B", "N", "N", "N", "N", "B", "B", "B", "B", "B", "B", "N", "N", "N", "N", "N", "N", "N", "N", "B", "B", "B", "B", "B", "B", "B", "B", "N", "B", "B", "B", "N", "N", "N", "B", "N", "N", "B", "N", "N", "N", "N", "N", "N", "B", "B", "B", "B", "B", "N", "N", "N", "N", "N", "N", "B", "B", "B", "B", "B", "B", "N", "N", "N", "N", "N", "N", "B", "B", "B", "B", "B", "B", "N", "N", "N", "N", "N", "N", "B", "B", "B", "B", "B", "B", "N", "N", "N", "N", "N", "N", "B", "B", "B", "B", "B", "B", "N", "N", "N", "N", "N", "N", "B", "B", "B", "B", "B", "B", "N", "N", "N", "N", "N", "N", "B", "B", "B", "B", "B", "B", "N", "N", "N", "N", "B", "B", "B", "B", "N", "B", "N", "B", "B", "N", "N", "B", "B", "N", "B", "N", "N", "N", "B", "B", "N", "B", "B", "N", "N", "B", "N", "B", "B", "N", "B", "N", "B", "B", "B", "B", "N", "N", "N", "N", "N", "N", "B", "B", "C", "C", "Nb", "Nb", "Nb", "Nb", "C", "C", "C", "C", "C", "Nb", "Nb", "Nb", "Nb", "Nb", "C", "Nb", "Nb", "Nb", "C", "C", "C", "C", "C", "Nb", "Nb", "Nb", "Nb", "Nb", "Nb", "Nb", "Nb", "C", "C", "C", "C", "Nb", "Nb", "C", "C", "Nb", "Nb"], "cartesian_positions_angstrom": [[-7.64, -3.221, -14.551], [-5.089, 0.396, -14.545], [-5.104, -5.044, -14.553], [-2.552, -1.428, -14.542], [-3.84, 2.209, -14.447], [-1.256, 0.384, -14.443], [-6.347, -1.444, -14.444], [-3.855, -3.196, -14.433], [-8.915, -2.314, -13.062], [-6.391, 1.277, -13.057], [-3.803, -0.493, -13.053], [-6.367, -4.146, -13.058], [-5.13, 3.126, -12.945], [-7.681, -0.494, -12.894], [-5.078, -2.325, -12.827], [-2.526, 1.292, -12.78], [-3.714, 2.491, -11.476], [-6.231, -1.149, -11.473], [-1.399, 0.05, -11.376], [-3.989, -3.55, -11.38], [-5.115, 2.658, -9.585], [-7.677, -0.956, -9.592], [-2.525, -0.932, -9.588], [-5.083, -4.551, -9.597], [-3.839, -1.706, -9.535], [-7.689, -4.552, -9.552], [-6.392, -5.327, -9.53], [-5.137, -0.937, -9.538], [-3.837, -5.322, -9.42], [-1.279, -1.705, -9.412], [-3.829, 1.846, -9.373], [-6.391, -1.768, -9.37], [-8.94, -2.742, -8.329], [-3.832, -2.726, -8.319], [-6.392, 0.869, -8.325], [-6.384, -6.338, -8.314], [-7.668, -3.637, -8.304], [-2.559, -3.613, -8.305], [-5.11, -7.226, -8.298], [-5.119, -0.021, -8.299], [-5.103, -3.628, -8.303], [-2.549, -0.006, -8.296], [-6.391, -2.764, -8.274], [-3.842, 0.853, -8.275], [-7.672, -0.918, -7.028], [-7.671, -4.537, -7.019], [-5.115, 2.694, -7.026], [-5.105, -4.532, -7.03], [-5.116, -0.926, -7.02], [-2.555, -0.916, -7.027], [-6.389, -5.426, -7.006], [-8.945, -1.814, -6.996], [-3.834, -1.815, -7.007], [-1.282, -1.812, -6.992], [-6.391, -1.825, -6.982], [-3.835, 1.793, -6.983], [-7.67, -3.625, -5.73], [-5.119, -7.231, -5.736], [-8.949, -2.716, -5.752], [-2.564, -3.62, -5.732], [-5.115, -3.624, -5.735], [-5.117, -0.011, -5.733], [-6.397, 0.894, -5.746], [-6.395, -6.326, -5.749], [-3.84, -2.716, -5.75], [-2.56, -0.004, -5.734], [-6.394, -2.721, -5.738], [-3.842, 0.897, -5.738], [-3.836, -5.422, -4.459], [-7.668, -0.91, -4.467], [-5.118, 2.706, -4.469], [-7.673, -4.526, -4.463], [-2.564, -0.907, -4.471], [-5.122, -0.91, -4.466], [-5.113, -4.521, -4.466], [-1.285, -1.807, -4.458], [-6.391, -5.421, -4.46], [-3.841, -1.809, -4.459], [-6.394, -1.816, -4.458], [-3.841, 1.802, -4.454], [-3.832, 0.903, -3.194], [-6.387, -6.323, -3.194], [-6.387, -2.71, -3.194], [-8.942, -2.71, -3.194], [-3.832, -2.71, -3.194], [-6.387, 0.903, -3.194], [-7.665, -3.613, -3.194], [-5.11, -3.613, -3.194], [-5.11, 0.0, -3.194], [-7.665, 0.0, -3.194], [-2.555, 0.0, -3.194], [-5.11, 3.613, -3.194], [-7.665, -4.517, -1.916], [-5.11, -4.517, -1.916], [-5.11, -0.903, -1.916], [-7.665, -0.903, -1.916], [-2.555, -0.903, -1.916], [-5.11, 2.71, -1.916], [-6.387, -1.807, -1.916], [-3.832, -1.807, -1.916], [-3.832, 1.807, -1.916], [-1.278, -1.807, -1.916], [-6.387, -5.42, -1.916], [-3.832, -5.42, -1.916], [-6.387, -2.71, -0.639], [-3.832, -2.71, -0.639], [-3.832, 0.903, -0.639], [-6.387, 0.903, -0.639], [-6.387, -6.323, -0.639], [-8.942, -2.71, -0.639], [-5.11, 0.0, -0.639], [-2.555, 0.0, -0.639], [-7.665, -3.613, -0.639], [-5.11, 3.613, -0.639], [-5.11, -3.613, -0.639], [-2.555, -3.613, -0.639], [-5.11, -0.903, 0.639], [-2.555, -0.903, 0.639], [-7.665, -4.517, 0.639], [-5.11, 2.71, 0.639], [-5.11, -4.517, 0.639], [-7.665, -0.903, 0.639], [-3.832, 1.807, 0.639], [-6.387, -5.42, 0.639], [-6.387, -1.807, 0.639], [-3.832, -5.42, 0.639], [-3.832, -1.807, 0.639], [-6.387, 1.807, 0.639], [-3.832, 0.903, 1.916], [-6.387, -6.323, 1.916], [-6.387, -2.71, 1.916], [-8.942, -2.71, 1.916], [-3.832, -2.71, 1.916], [-6.387, 0.903, 1.916], [-7.665, -3.613, 1.916], [-5.11, -3.613, 1.916], [-5.11, 0.0, 1.916], [-2.555, -3.613, 1.916], [-2.555, 0.0, 1.916], [-5.11, 3.613, 1.916], [-7.665, -4.517, 3.194], [-5.11, -4.517, 3.194], [-5.11, -0.903, 3.194], [-7.665, -0.903, 3.194], [-2.555, -0.903, 3.194], [-5.11, 2.71, 3.194], [-6.387, -1.807, 3.194], [-3.832, -1.807, 3.194], [-3.832, 1.807, 3.194], [-1.278, -1.807, 3.194], [-6.387, -5.42, 3.194], [-3.832, -5.42, 3.194], [-3.833, 0.91, 4.461], [-6.383, -2.708, 4.462], [-6.388, 0.906, 4.463], [-8.945, -2.708, 4.465], [-5.107, 0.006, 4.458], [-2.556, -3.609, 4.465], [-2.553, 0.007, 4.458], [-5.106, -3.613, 4.462], [-3.832, -2.708, 4.472], [-7.661, -3.607, 4.463], [-6.383, -6.325, 4.477], [-5.109, -7.226, 4.471], [-1.283, -1.805, 5.714], [-5.107, -0.895, 5.732], [-5.1, -4.521, 5.733], [-6.384, -1.8, 5.712], [-3.837, -5.431, 5.725], [-2.552, -0.899, 5.729], [-3.82, 1.816, 5.725], [-7.674, -0.908, 5.746], [-7.655, -4.512, 5.743], [-5.115, 2.706, 5.758], [-3.83, -1.805, 5.752], [-6.378, -5.419, 5.756], [-6.393, 0.878, 7.007], [-5.098, -3.61, 7.008], [-5.084, 0.012, 7.01], [-3.804, 0.904, 7.015], [-6.362, -2.721, 7.008], [-2.55, 0.013, 7.007], [-8.954, -2.756, 7.024], [-7.652, -3.615, 7.034], [-2.567, -3.6, 7.039], [-3.836, -2.72, 7.067], [-5.118, -7.227, 7.064], [-6.39, -6.338, 7.08], [-6.353, -1.644, 8.088], [-1.284, -1.704, 8.116], [-3.843, -5.333, 8.134], [-3.799, 1.952, 8.147], [-2.555, -0.93, 8.205], [-5.111, -4.544, 8.214], [-7.664, -1.016, 8.213], [-5.105, -0.852, 8.248], [-5.105, 2.596, 8.301], [-7.664, -4.476, 8.296], [-3.867, -1.746, 8.374], [-6.415, -5.364, 8.403], [-3.85, -2.375, 10.026], [-6.388, -5.994, 10.05], [-5.197, 1.042, 10.151], [-7.599, -2.25, 10.201], [-5.036, -4.152, 10.287], [-2.542, -0.579, 10.292], [-6.382, -0.588, 10.466], [-1.212, -1.451, 11.684], [-3.836, 0.358, 11.698], [-6.392, -3.29, 11.714], [-3.788, -5.09, 11.717], [-5.152, -6.827, 11.651], [-7.604, -5.112, 11.672], [-2.545, -3.248, 11.73], [-5.087, -1.494, 11.768], [-5.141, 1.171, 13.301], [-6.365, -5.982, 13.256], [-7.596, -2.295, 13.322], [-5.143, -4.246, 13.356], [-2.491, -0.486, 13.355], [-6.382, -0.554, 13.369], [-1.259, -1.459, 14.906], [-6.374, -3.275, 14.916], [-3.819, -5.078, 14.936], [-3.814, 0.345, 14.929], [-5.142, -1.466, 15.011], [-5.14, -6.882, 14.993], [-2.492, -3.263, 15.015], [-7.601, -5.076, 14.991], [-5.047, 1.244, 16.432], [-5.048, -4.177, 16.447], [-2.586, -0.556, 16.444], [-7.7, -2.363, 16.441], [-6.373, -0.56, 16.525], [-6.372, -5.982, 16.511], [-3.82, -2.365, 16.552], [-8.927, -4.176, 16.527], [-2.604, -3.359, 18.122], [-7.715, -5.167, 18.107], [-3.82, 0.344, 18.139], [-3.82, -5.078, 18.139], [-5.036, -6.796, 18.112], [-5.037, -1.372, 18.116]]}, "structure_relaxed_in_r2scan": {"lattice_angstrom": [[-5.11, 3.613, 0.0], [-5.11, -7.227, 0.0], [1.252, -2.778, 34.256]], "species": ["C", "C", "C", "C", "Nb", "Nb", "Nb", "Nb", "Nb", "Nb", "Nb", "Nb", "C", "C", "C", "C", "Nb", "Nb", "Nb", "Nb", "N", "N", "N", "N", "B", "N", "B", "N", "B", "B", "B", "B", "N", "N", "N", "N", "B", "B", "B", "B", "B", "B", "N", "N", "N", "N", "N", "N", "N", "N", "B", "B", "B", "B", "B", "B", "B", "B", "N", "B", "B", "B", "N", "N", "N", "B", "N", "N", "B", "N", "N", "N", "N", "N", "N", "B", "B", "B", "B", "B", "N", "N", "N", "N", "N", "N", "B", "B", "B", "B", "B", "B", "N", "N", "N", "N", "N", "N", "B", "B", "B", "B", "B", "B", "N", "N", "N", "N", "N", "N", "B", "B", "B", "B", "B", "B", "N", "N", "N", "N", "N", "N", "B", "B", "B", "B", "B", "B", "N", "N", "N", "N", "N", "N", "B", "B", "B", "B", "B", "B", "N", "N", "N", "N", "N", "N", "B", "B", "B", "B", "B", "B", "N", "N", "N", "N", "B", "B", "B", "B", "N", "B", "N", "B", "B", "N", "N", "B", "B", "N", "B", "N", "N", "N", "B", "B", "N", "B", "B", "N", "N", "B", "N", "B", "B", "N", "B", "N", "B", "B", "B", "B", "N", "N", "N", "N", "N", "N", "B", "B", "C", "C", "Nb", "Nb", "Nb", "Nb", "C", "C", "C", "C", "C", "Nb", "Nb", "Nb", "Nb", "Nb", "C", "Nb", "Nb", "Nb", "C", "C", "C", "C", "C", "Nb", "Nb", "Nb", "Nb", "Nb", "Nb", "Nb", "Nb", "C", "C", "C", "C", "Nb", "Nb", "C", "C", "Nb", "Nb"], "cartesian_positions_angstrom": [[-7.61, -3.192, -14.596], [-5.061, 0.415, -14.595], [-5.079, -5.003, -14.603], [-2.533, -1.393, -14.582], [-3.819, 2.229, -14.464], [-1.223, 0.411, -14.453], [-6.306, -1.428, -14.453], [-3.832, -3.153, -14.437], [-8.884, -2.293, -13.124], [-6.354, 1.282, -13.11], [-3.765, -0.459, -13.086], [-6.344, -4.114, -13.09], [-5.1, 3.139, -12.985], [-7.665, -0.468, -12.955], [-5.059, -2.288, -12.833], [-2.507, 1.327, -12.808], [-3.652, 2.591, -11.48], [-6.223, -1.052, -11.475], [-1.367, 0.094, -11.387], [-3.939, -3.494, -11.379], [-5.117, 2.673, -9.568], [-7.674, -0.942, -9.566], [-2.522, -0.906, -9.592], [-5.082, -4.522, -9.59], [-3.837, -1.753, -9.634], [-7.7, -4.545, -9.524], [-6.399, -5.36, -9.629], [-5.143, -0.939, -9.53], [-3.849, -5.305, -9.429], [-1.292, -1.696, -9.434], [-3.832, 1.87, -9.355], [-6.386, -1.748, -9.353], [-8.948, -2.717, -8.325], [-3.83, -2.71, -8.311], [-6.388, 0.891, -8.329], [-6.385, -6.321, -8.315], [-7.68, -3.62, -8.312], [-2.563, -3.585, -8.308], [-5.118, -7.197, -8.31], [-5.121, -0.014, -8.316], [-5.094, -3.613, -8.323], [-2.537, -0.001, -8.324], [-6.398, -2.757, -8.283], [-3.842, 0.858, -8.291], [-7.664, -0.903, -7.021], [-7.674, -4.519, -7.014], [-5.109, 2.711, -7.023], [-5.111, -4.517, -7.026], [-5.118, -0.907, -7.013], [-2.551, -0.905, -7.025], [-6.392, -5.418, -7.029], [-8.947, -1.794, -7.002], [-3.834, -1.804, -7.032], [-1.279, -1.797, -7.007], [-6.388, -1.81, -6.992], [-3.833, 1.804, -6.994], [-7.666, -3.62, -5.743], [-5.114, -7.229, -5.739], [-8.944, -2.716, -5.746], [-2.558, -3.616, -5.74], [-5.106, -3.619, -5.746], [-5.114, -0.008, -5.742], [-6.389, 0.899, -5.748], [-6.391, -6.329, -5.749], [-3.832, -2.713, -5.75], [-2.558, -0.005, -5.747], [-6.388, -2.719, -5.738], [-3.839, 0.898, -5.739], [-3.836, -5.416, -4.465], [-7.666, -0.906, -4.467], [-5.115, 2.707, -4.468], [-7.666, -4.516, -4.469], [-2.556, -0.901, -4.47], [-5.108, -0.902, -4.468], [-5.113, -4.516, -4.47], [-1.282, -1.805, -4.465], [-6.388, -5.42, -4.47], [-3.831, -1.807, -4.47], [-6.385, -1.804, -4.463], [-3.834, 1.81, -4.462], [-3.832, 0.903, -3.194], [-6.387, -6.323, -3.194], [-6.387, -2.71, -3.194], [-8.942, -2.71, -3.194], [-3.832, -2.71, -3.194], [-6.387, 0.903, -3.194], [-7.665, -3.613, -3.194], [-5.11, -3.613, -3.194], [-5.11, 0.0, -3.194], [-7.665, 0.0, -3.194], [-2.555, 0.0, -3.194], [-5.11, 3.613, -3.194], [-7.665, -4.517, -1.916], [-5.11, -4.517, -1.916], [-5.11, -0.903, -1.916], [-7.665, -0.903, -1.916], [-2.555, -0.903, -1.916], [-5.11, 2.71, -1.916], [-6.387, -1.807, -1.916], [-3.832, -1.807, -1.916], [-3.832, 1.807, -1.916], [-1.278, -1.807, -1.916], [-6.387, -5.42, -1.916], [-3.832, -5.42, -1.916], [-6.387, -2.71, -0.639], [-3.832, -2.71, -0.639], [-3.832, 0.903, -0.639], [-6.387, 0.903, -0.639], [-6.387, -6.323, -0.639], [-8.942, -2.71, -0.639], [-5.11, 0.0, -0.639], [-2.555, 0.0, -0.639], [-7.665, -3.613, -0.639], [-5.11, 3.613, -0.639], [-5.11, -3.613, -0.639], [-2.555, -3.613, -0.639], [-5.11, -0.903, 0.639], [-2.555, -0.903, 0.639], [-7.665, -4.517, 0.639], [-5.11, 2.71, 0.639], [-5.11, -4.517, 0.639], [-7.665, -0.903, 0.639], [-3.832, 1.807, 0.639], [-6.387, -5.42, 0.639], [-6.387, -1.807, 0.639], [-3.832, -5.42, 0.639], [-3.832, -1.807, 0.639], [-6.387, 1.807, 0.639], [-3.832, 0.903, 1.916], [-6.387, -6.323, 1.916], [-6.387, -2.71, 1.916], [-8.942, -2.71, 1.916], [-3.832, -2.71, 1.916], [-6.387, 0.903, 1.916], [-7.665, -3.613, 1.916], [-5.11, -3.613, 1.916], [-5.11, 0.0, 1.916], [-2.555, -3.613, 1.916], [-2.555, 0.0, 1.916], [-5.11, 3.613, 1.916], [-7.665, -4.517, 3.194], [-5.11, -4.517, 3.194], [-5.11, -0.903, 3.194], [-7.665, -0.903, 3.194], [-2.555, -0.903, 3.194], [-5.11, 2.71, 3.194], [-6.387, -1.807, 3.194], [-3.832, -1.807, 3.194], [-3.832, 1.807, 3.194], [-1.278, -1.807, 3.194], [-6.387, -5.42, 3.194], [-3.832, -5.42, 3.194], [-3.833, 0.91, 4.466], [-6.387, -2.708, 4.464], [-6.39, 0.899, 4.464], [-8.943, -2.717, 4.469], [-5.105, 0.002, 4.466], [-2.562, -3.614, 4.473], [-2.557, 0.002, 4.472], [-5.11, -3.614, 4.472], [-3.834, -2.709, 4.479], [-7.659, -3.614, 4.472], [-6.387, -6.323, 4.482], [-5.114, -7.227, 4.478], [-1.29, -1.8, 5.724], [-5.104, -0.889, 5.732], [-5.108, -4.512, 5.745], [-6.38, -1.793, 5.726], [-3.842, -5.42, 5.731], [-2.555, -0.892, 5.74], [-3.824, 1.824, 5.739], [-7.672, -0.906, 5.749], [-7.656, -4.505, 5.749], [-5.119, 2.71, 5.762], [-3.831, -1.794, 5.764], [-6.384, -5.412, 5.773], [-6.404, 0.888, 7.009], [-5.104, -3.589, 7.03], [-5.093, 0.026, 7.022], [-3.811, 0.923, 7.02], [-6.367, -2.705, 7.013], [-2.551, 0.033, 7.03], [-8.962, -2.744, 7.031], [-7.655, -3.601, 7.054], [-2.57, -3.602, 7.05], [-3.834, -2.711, 7.069], [-5.124, -7.22, 7.063], [-6.386, -6.328, 7.086], [-6.35, -1.644, 8.108], [-1.293, -1.703, 8.118], [-3.848, -5.324, 8.134], [-3.795, 1.951, 8.183], [-2.549, -0.915, 8.211], [-5.103, -4.534, 8.222], [-7.669, -1.027, 8.252], [-5.105, -0.838, 8.252], [-5.11, 2.576, 8.333], [-7.66, -4.457, 8.315], [-3.86, -1.722, 8.366], [-6.408, -5.341, 8.393], [-3.867, -2.353, 10.02], [-6.392, -5.977, 10.068], [-5.196, 1.074, 10.169], [-7.601, -2.264, 10.213], [-5.039, -4.11, 10.276], [-2.566, -0.593, 10.279], [-6.395, -0.581, 10.453], [-1.231, -1.453, 11.681], [-3.84, 0.364, 11.69], [-6.401, -3.276, 11.713], [-3.805, -5.074, 11.698], [-5.145, -6.837, 11.591], [-7.622, -5.106, 11.632], [-2.557, -3.25, 11.727], [-5.094, -1.476, 11.765], [-5.154, 1.164, 13.29], [-6.371, -5.979, 13.228], [-7.601, -2.271, 13.31], [-5.153, -4.255, 13.312], [-2.492, -0.466, 13.31], [-6.389, -0.55, 13.335], [-1.268, -1.45, 14.874], [-6.375, -3.264, 14.877], [-3.828, -5.074, 14.901], [-3.818, 0.354, 14.901], [-5.147, -1.454, 15.02], [-5.146, -6.877, 14.984], [-2.501, -3.258, 15.021], [-7.616, -5.069, 14.979], [-5.058, 1.25, 16.415], [-5.068, -4.17, 16.406], [-2.579, -0.545, 16.419], [-7.706, -2.358, 16.403], [-6.379, -0.55, 16.509], [-6.379, -5.973, 16.496], [-3.828, -2.358, 16.523], [-8.932, -4.165, 16.505], [-2.609, -3.351, 18.085], [-7.712, -5.162, 18.076], [-3.82, 0.353, 18.094], [-3.827, -5.072, 18.078], [-5.041, -6.788, 18.087], [-5.052, -1.362, 18.079]]}}, {"contact_face": "(010)", "contact_strains_percent": [-0.9, -1.4], "area_angstrom2": 55.4, "formula": "C27B90N90Nb36", "electron_barrier_eV": 3.05, "hole_barrier_eV": 2.73, "interface_energy_J_per_m2": 4.42, "rough_electron_barriers_at_the_semiconductors_upper_and_lower_faces_from_the_field_in_its_middle_eV": [3.48, 2.62], "k_mesh": [4, 4, 1], "largest_force_eV_per_angstrom": 0.346, "relaxation_settled": true, "thickest_mixed_layer_angstrom": 0.0, "contact_atoms": 63, "contact_atoms_over_3.6_angstrom_from_the_semiconductors": 44, "structure_from_the_learned_potential": {"lattice_angstrom": [[5.11, 3.613, 0.0], [-5.11, 7.227, 0.0], [1.26, 2.667, 34.262]], "species": ["C", "C", "C", "C", "Nb", "Nb", "Nb", "Nb", "Nb", "Nb", "Nb", "Nb", "C", "C", "C", "C", "Nb", "Nb", "Nb", "Nb", "N", "N", "N", "N", "B", "N", "N", "B", "B", "B", "B", "B", "N", "N", "N", "B", "N", "B", "B", "B", "B", "B", "N", "N", "N", "N", "N", "N", "N", "B", "N", "B", "B", "B", "B", "B", "N", "B", "B", "N", "B", "N", "B", "N", "B", "B", "N", "N", "B", "N", "B", "N", "B", "N", "B", "N", "B", "N", "B", "N", "N", "N", "N", "N", "N", "N", "B", "B", "B", "B", "B", "B", "N", "N", "N", "N", "N", "N", "B", "B", "B", "B", "B", "B", "N", "N", "N", "N", "N", "N", "B", "B", "B", "B", "B", "B", "N", "N", "N", "N", "N", "N", "B", "B", "B", "B", "B", "B", "N", "N", "N", "N", "N", "N", "B", "B", "B", "B", "B", "B", "N", "N", "N", "N", "N", "N", "B", "B", "B", "B", "B", "B", "N", "N", "N", "B", "N", "B", "B", "B", "B", "N", "B", "N", "N", "N", "N", "B", "B", "B", "N", "B", "N", "N", "B", "B", "N", "B", "B", "B", "N", "N", "N", "B", "B", "N", "B", "N", "B", "B", "B", "B", "N", "N", "N", "N", "N", "N", "B", "B", "C", "C", "Nb", "Nb", "Nb", "Nb", "C", "C", "C", "C", "C", "Nb", "Nb", "Nb", "Nb", "Nb", "Nb", "C", "Nb", "Nb", "C", "C", "C", "C", "C", "Nb", "Nb", "Nb", "Nb", "Nb", "Nb", "Nb", "Nb", "C", "C", "C", "C", "Nb", "Nb", "C", "C", "Nb", "Nb"], "cartesian_positions_angstrom": [[0.016, 2.19, -14.55], [-0.005, 7.622, -14.558], [-2.543, 5.8, -14.552], [2.552, 4.014, -14.543], [1.304, 5.823, -14.449], [-1.302, 9.399, -14.446], [-1.285, 4.0, -14.446], [-3.791, 7.646, -14.436], [1.269, 8.531, -13.067], [3.858, 4.897, -13.062], [1.264, 3.122, -13.058], [-1.279, 6.698, -13.064], [2.59, 6.742, -12.946], [0.033, 10.352, -12.897], [-2.569, 8.518, -12.824], [-0.012, 4.908, -12.779], [1.177, 6.109, -11.478], [-1.412, 9.698, -11.479], [-3.654, 7.29, -11.38], [-1.137, 3.664, -11.378], [0.01, 9.888, -9.595], [-2.576, 6.292, -9.587], [-0.022, 2.686, -9.586], [2.561, 6.268, -9.584], [-1.27, 5.501, -9.531], [0.025, 6.283, -9.553], [2.583, 2.676, -9.554], [1.29, 1.902, -9.544], [-3.827, 5.52, -9.414], [-1.269, 1.907, -9.414], [1.277, 5.452, -9.372], [-1.273, 9.072, -9.372], [-1.283, 4.491, -8.31], [1.282, 8.091, -8.326], [3.836, 4.479, -8.33], [0.008, 0.002, -8.307], [1.274, 0.893, -8.322], [0.006, 7.2, -8.302], [2.562, 3.588, -8.31], [-2.566, 7.216, -8.289], [-2.553, 3.603, -8.295], [-0.004, 3.602, -8.287], [1.284, 4.459, -8.275], [-1.273, 8.074, -8.274], [0.0, 9.928, -7.029], [-2.567, 6.31, -7.021], [2.555, 2.694, -7.02], [2.553, 6.306, -7.021], [-0.007, 2.691, -7.02], [1.278, 1.796, -7.006], [0.003, 6.297, -7.02], [-1.285, 5.412, -7.002], [-1.28, 1.797, -6.997], [-3.834, 5.416, -6.995], [-1.279, 9.02, -6.983], [1.277, 5.396, -6.98], [3.832, 4.507, -5.752], [0.002, -0.001, -5.737], [2.553, 3.606, -5.732], [1.276, 0.896, -5.75], [-2.558, 7.222, -5.736], [-1.281, 4.51, -5.746], [0.002, 7.219, -5.738], [1.279, 8.124, -5.752], [-2.554, 3.609, -5.733], [-0.002, 3.61, -5.729], [-1.279, 8.123, -5.738], [1.276, 4.506, -5.736], [-1.275, 1.804, -4.462], [0.001, 9.942, -4.473], [-1.276, 5.423, -4.462], [0.006, 6.321, -4.469], [1.277, 1.806, -4.464], [-2.556, 6.325, -4.47], [-1.273, 9.037, -4.458], [2.554, 2.707, -4.466], [-3.833, 5.424, -4.464], [2.561, 6.324, -4.467], [1.286, 5.419, -4.46], [-0.001, 2.706, -4.466], [1.278, 8.13, -3.194], [1.278, 0.903, -3.194], [3.832, 4.517, -3.194], [-1.278, 4.517, -3.194], [-1.278, 8.13, -3.194], [1.278, 4.517, -3.194], [-2.555, 7.227, -3.194], [2.555, 3.613, -3.194], [0.0, 3.613, -3.194], [0.0, 7.227, -3.194], [-5.11, 7.227, -3.194], [-2.555, 3.613, -3.194], [-2.555, 6.323, -1.916], [2.555, 2.71, -1.916], [0.0, 2.71, -1.916], [0.0, 6.323, -1.916], [0.0, 9.936, -1.916], [2.555, 6.323, -1.916], [-1.278, 9.033, -1.916], [-1.278, 1.807, -1.916], [1.278, 5.42, -1.916], [-3.832, 5.42, -1.916], [1.278, 1.807, -1.916], [-1.278, 5.42, -1.916], [-1.278, 8.13, -0.639], [3.832, 4.517, -0.639], [1.278, 4.517, -0.639], [1.278, 8.13, -0.639], [1.278, 0.903, -0.639], [-1.278, 4.517, -0.639], [-5.11, 7.227, -0.639], [0.0, 3.613, -0.639], [-2.555, 3.613, -0.639], [-2.555, 7.227, -0.639], [2.555, 3.613, -0.639], [0.0, 7.227, -0.639], [0.0, 9.936, 0.639], [0.0, 2.71, 0.639], [2.555, 6.323, 0.639], [-2.555, 6.323, 0.639], [2.555, 2.71, 0.639], [0.0, 6.323, 0.639], [1.278, 1.807, 0.639], [1.278, 5.42, 0.639], [-1.278, 5.42, 0.639], [-1.278, 9.033, 0.639], [-1.278, 1.807, 0.639], [-3.832, 5.42, 0.639], [1.278, 0.903, 1.916], [1.278, 4.517, 1.916], [-1.278, 4.517, 1.916], [-1.278, 8.13, 1.916], [3.832, 4.517, 1.916], [1.278, 8.13, 1.916], [2.555, 3.613, 1.916], [-2.555, 3.613, 1.916], [0.0, 7.227, 1.916], [-5.11, 7.227, 1.916], [0.0, 3.613, 1.916], [-2.555, 7.227, 1.916], [2.555, 2.71, 3.194], [2.555, 6.323, 3.194], [0.0, 6.323, 3.194], [0.0, 9.936, 3.194], [0.0, 2.71, 3.194], [-2.555, 6.323, 3.194], [-1.278, 1.807, 3.194], [-1.278, 5.42, 3.194], [-3.832, 5.42, 3.194], [1.278, 1.807, 3.194], [1.278, 5.42, 3.194], [-1.278, 9.033, 3.194], [3.838, 4.51, 4.462], [1.287, 8.126, 4.463], [1.276, 0.895, 4.466], [2.56, 3.608, 4.463], [-1.268, 4.509, 4.464], [-2.548, 3.606, 4.458], [0.006, 7.227, 4.462], [0.015, 3.608, 4.463], [0.001, -0.009, 4.463], [1.284, 4.509, 4.468], [-2.551, 7.225, 4.472], [-1.276, 8.123, 4.477], [2.563, 2.706, 5.734], [0.013, 6.32, 5.73], [2.558, 6.317, 5.724], [-1.262, 5.419, 5.722], [-1.27, 1.805, 5.718], [1.294, 1.802, 5.722], [0.011, 2.707, 5.744], [-3.83, 5.421, 5.728], [0.001, 9.931, 5.741], [-2.544, 6.316, 5.756], [1.287, 5.409, 5.752], [-1.276, 9.028, 5.76], [-1.264, 4.48, 7.012], [2.553, 3.61, 7.01], [-2.566, 3.605, 7.003], [0.002, 7.231, 7.007], [1.263, 8.115, 7.014], [3.815, 4.493, 7.01], [-3.816, 8.088, 7.032], [-0.003, -0.012, 7.035], [0.02, 3.615, 7.044], [1.286, 4.494, 7.066], [-2.539, 7.229, 7.052], [-1.267, 8.103, 7.071], [-1.297, 1.956, 8.09], [-1.272, 5.515, 8.112], [1.286, 1.896, 8.141], [-3.856, 5.556, 8.143], [2.558, 2.676, 8.214], [-0.0, 6.281, 8.201], [0.001, 2.603, 8.229], [2.559, 6.351, 8.241], [-2.557, 6.214, 8.294], [0.011, 9.969, 8.301], [1.314, 5.467, 8.374], [-1.244, 9.082, 8.391], [1.304, 4.849, 10.026], [-1.273, 8.456, 10.044], [-2.462, 4.657, 10.148], [-0.055, 1.366, 10.206], [2.49, 3.076, 10.285], [0.001, 6.65, 10.287], [-1.276, 3.028, 10.462], [-1.334, 5.778, 11.675], [1.291, 7.588, 11.699], [3.848, 3.936, 11.708], [1.242, 2.144, 11.724], [-2.499, 7.627, 11.646], [-0.051, 9.343, 11.67], [-0.002, 3.983, 11.728], [2.544, 5.731, 11.766], [-2.514, 4.789, 13.3], [-0.063, 1.321, 13.321], [-1.293, 8.476, 13.254], [2.6, 2.988, 13.355], [-0.061, 6.741, 13.351], [-1.277, 3.064, 13.368], [1.27, 2.153, 14.914], [1.265, 7.578, 14.904], [-1.29, 5.772, 14.927], [3.823, 3.957, 14.935], [-0.023, 3.917, 15.011], [-0.027, 9.334, 14.988], [2.557, 5.816, 15.01], [-2.552, 7.621, 14.99], [-0.028, 1.207, 16.438], [-0.03, 6.628, 16.44], [2.566, 3.102, 16.446], [-2.548, 4.909, 16.432], [-1.286, 3.059, 16.524], [-1.29, 8.475, 16.509], [1.268, 4.865, 16.55], [-3.844, 6.669, 16.526], [-2.5, 7.486, 18.104], [2.612, 5.682, 18.118], [3.826, 3.962, 18.137], [-1.288, 5.768, 18.138], [-0.074, 4.049, 18.116], [-0.074, 9.466, 18.11]]}, "structure_relaxed_in_r2scan": {"lattice_angstrom": [[5.11, 3.613, 0.0], [-5.11, 7.227, 0.0], [1.3, 2.658, 34.27]], "species": ["C", "C", "C", "C", "Nb", "Nb", "Nb", "Nb", "Nb", "Nb", "Nb", "Nb", "C", "C", "C", "C", "Nb", "Nb", "Nb", "Nb", "N", "N", "N", "N", "B", "N", "N", "B", "B", "B", "B", "B", "N", "N", "N", "B", "N", "B", "B", "B", "B", "B", "N", "N", "N", "N", "N", "N", "N", "B", "N", "B", "B", "B", "B", "B", "N", "B", "B", "N", "B", "N", "B", "N", "B", "B", "N", "N", "B", "N", "B", "N", "B", "N", "B", "N", "B", "N", "B", "N", "N", "N", "N", "N", "N", "N", "B", "B", "B", "B", "B", "B", "N", "N", "N", "N", "N", "N", "B", "B", "B", "B", "B", "B", "N", "N", "N", "N", "N", "N", "B", "B", "B", "B", "B", "B", "N", "N", "N", "N", "N", "N", "B", "B", "B", "B", "B", "B", "N", "N", "N", "N", "N", "N", "B", "B", "B", "B", "B", "B", "N", "N", "N", "N", "N", "N", "B", "B", "B", "B", "B", "B", "N", "N", "N", "B", "N", "B", "B", "B", "B", "N", "B", "N", "N", "N", "N", "B", "B", "B", "N", "B", "N", "N", "B", "B", "N", "B", "B", "B", "N", "N", "N", "B", "B", "N", "B", "N", "B", "B", "B", "B", "N", "N", "N", "N", "N", "N", "B", "B", "C", "C", "Nb", "Nb", "Nb", "Nb", "C", "C", "C", "C", "C", "Nb", "Nb", "Nb", "Nb", "Nb", "Nb", "C", "Nb", "Nb", "C", "C", "C", "C", "C", "Nb", "Nb", "Nb", "Nb", "Nb", "Nb", "Nb", "Nb", "C", "C", "C", "C", "Nb", "Nb", "C", "C", "Nb", "Nb"], "cartesian_positions_angstrom": [[-0.029, 2.226, -14.598], [-0.062, 7.654, -14.609], [-2.594, 5.842, -14.603], [2.496, 4.035, -14.595], [1.259, 5.845, -14.471], [-1.365, 9.425, -14.461], [-1.348, 4.028, -14.464], [-3.834, 7.69, -14.447], [1.211, 8.558, -13.135], [3.792, 4.901, -13.125], [1.198, 3.162, -13.093], [-1.327, 6.736, -13.1], [2.536, 6.763, -12.989], [-0.014, 10.381, -12.965], [-2.616, 8.557, -12.848], [-0.056, 4.951, -12.821], [1.084, 6.214, -11.487], [-1.443, 9.768, -11.487], [-3.751, 7.361, -11.386], [-1.189, 3.716, -11.392], [0.002, 9.901, -9.58], [-2.595, 6.328, -9.596], [-0.039, 2.716, -9.594], [2.56, 6.294, -9.581], [-1.278, 5.494, -9.636], [0.027, 6.298, -9.534], [2.585, 2.678, -9.537], [1.278, 1.871, -9.636], [-3.824, 5.547, -9.42], [-1.268, 1.933, -9.417], [1.274, 5.494, -9.364], [-1.284, 9.101, -9.359], [-1.287, 4.526, -8.328], [1.279, 8.12, -8.33], [3.84, 4.502, -8.332], [0.01, 0.026, -8.317], [1.27, 0.906, -8.319], [0.008, 7.219, -8.321], [2.565, 3.603, -8.324], [-2.577, 7.23, -8.322], [-2.549, 3.644, -8.318], [-0.026, 3.618, -8.324], [1.281, 4.473, -8.305], [-1.272, 8.087, -8.298], [-0.002, 9.931, -7.033], [-2.554, 6.323, -7.022], [2.557, 2.701, -7.021], [2.554, 6.319, -7.035], [-0.006, 2.71, -7.028], [1.272, 1.802, -7.038], [0.008, 6.32, -7.019], [-1.275, 5.415, -7.034], [-1.274, 1.816, -7.016], [-3.826, 5.431, -7.01], [-1.28, 9.025, -7.003], [1.276, 5.412, -7.002], [3.826, 4.515, -5.759], [-0.005, -0.002, -5.752], [2.553, 3.603, -5.745], [1.272, 0.9, -5.749], [-2.559, 7.225, -5.742], [-1.278, 4.511, -5.748], [0.0, 7.216, -5.741], [1.276, 8.124, -5.755], [-2.555, 3.61, -5.752], [-0.004, 3.604, -5.747], [-1.274, 8.123, -5.748], [1.276, 4.507, -5.745], [-1.281, 1.804, -4.471], [-0.005, 9.936, -4.474], [-1.281, 5.42, -4.469], [0.0, 6.32, -4.466], [1.277, 1.806, -4.468], [-2.565, 6.319, -4.469], [-1.281, 9.027, -4.467], [2.556, 2.708, -4.468], [-3.84, 5.415, -4.469], [2.551, 6.323, -4.474], [1.275, 5.415, -4.466], [-0.004, 2.706, -4.469], [1.278, 8.13, -3.194], [1.278, 0.903, -3.194], [3.832, 4.517, -3.194], [-1.278, 4.517, -3.194], [-1.278, 8.13, -3.194], [1.278, 4.517, -3.194], [-2.555, 7.227, -3.194], [2.555, 3.613, -3.194], [0.0, 3.613, -3.194], [0.0, 7.227, -3.194], [-5.11, 7.227, -3.194], [-2.555, 3.613, -3.194], [-2.555, 6.323, -1.916], [2.555, 2.71, -1.916], [0.0, 2.71, -1.916], [0.0, 6.323, -1.916], [0.0, 9.936, -1.916], [2.555, 6.323, -1.916], [-1.278, 9.033, -1.916], [-1.278, 1.807, -1.916], [1.278, 5.42, -1.916], [-3.832, 5.42, -1.916], [1.278, 1.807, -1.916], [-1.278, 5.42, -1.916], [-1.278, 8.13, -0.639], [3.832, 4.517, -0.639], [1.278, 4.517, -0.639], [1.278, 8.13, -0.639], [1.278, 0.903, -0.639], [-1.278, 4.517, -0.639], [-5.11, 7.227, -0.639], [0.0, 3.613, -0.639], [-2.555, 3.613, -0.639], [-2.555, 7.227, -0.639], [2.555, 3.613, -0.639], [0.0, 7.227, -0.639], [0.0, 9.936, 0.639], [0.0, 2.71, 0.639], [2.555, 6.323, 0.639], [-2.555, 6.323, 0.639], [2.555, 2.71, 0.639], [0.0, 6.323, 0.639], [1.278, 1.807, 0.639], [1.278, 5.42, 0.639], [-1.278, 5.42, 0.639], [-1.278, 9.033, 0.639], [-1.278, 1.807, 0.639], [-3.832, 5.42, 0.639], [1.278, 0.903, 1.916], [1.278, 4.517, 1.916], [-1.278, 4.517, 1.916], [-1.278, 8.13, 1.916], [3.832, 4.517, 1.916], [1.278, 8.13, 1.916], [2.555, 3.613, 1.916], [-2.555, 3.613, 1.916], [0.0, 7.227, 1.916], [-5.11, 7.227, 1.916], [0.0, 3.613, 1.916], [-2.555, 7.227, 1.916], [2.555, 2.71, 3.194], [2.555, 6.323, 3.194], [0.0, 6.323, 3.194], [0.0, 9.936, 3.194], [0.0, 2.71, 3.194], [-2.555, 6.323, 3.194], [-1.278, 1.807, 3.194], [-1.278, 5.42, 3.194], [-3.832, 5.42, 3.194], [1.278, 1.807, 3.194], [1.278, 5.42, 3.194], [-1.278, 9.033, 3.194], [3.825, 4.518, 4.464], [1.268, 8.137, 4.465], [1.28, 0.899, 4.471], [2.549, 3.612, 4.471], [-1.282, 4.517, 4.468], [-2.566, 3.615, 4.471], [-0.004, 7.226, 4.47], [-0.002, 3.615, 4.472], [-0.007, -0.002, 4.478], [1.273, 4.516, 4.479], [-2.553, 7.221, 4.48], [-1.282, 8.127, 4.478], [2.55, 2.718, 5.744], [-0.005, 6.336, 5.736], [2.541, 6.331, 5.738], [-1.271, 5.431, 5.728], [-1.286, 1.822, 5.727], [1.284, 1.814, 5.73], [0.004, 2.711, 5.748], [-3.843, 5.438, 5.738], [-0.016, 9.942, 5.756], [-2.551, 6.323, 5.763], [1.265, 5.429, 5.766], [-1.291, 9.038, 5.77], [-1.27, 4.503, 7.012], [2.545, 3.641, 7.028], [-2.583, 3.644, 7.024], [-0.014, 7.26, 7.026], [1.244, 8.156, 7.022], [3.807, 4.532, 7.021], [-3.816, 8.104, 7.028], [-0.015, 0.018, 7.057], [0.006, 3.624, 7.052], [1.273, 4.512, 7.071], [-2.547, 7.233, 7.064], [-1.286, 8.13, 7.086], [-1.332, 1.972, 8.121], [-1.267, 5.53, 8.12], [1.287, 1.912, 8.128], [-3.88, 5.568, 8.184], [2.546, 2.698, 8.225], [-0.014, 6.322, 8.215], [-0.007, 2.584, 8.257], [2.538, 6.397, 8.257], [-2.566, 6.19, 8.332], [-0.01, 10.001, 8.32], [1.296, 5.511, 8.362], [-1.26, 9.115, 8.394], [1.305, 4.886, 10.027], [-1.27, 8.491, 10.073], [-2.478, 4.705, 10.174], [-0.069, 1.371, 10.219], [2.473, 3.134, 10.275], [0.009, 6.646, 10.279], [-1.281, 3.054, 10.454], [-1.332, 5.792, 11.67], [1.275, 7.606, 11.707], [3.839, 3.964, 11.701], [1.244, 2.17, 11.72], [-2.519, 7.628, 11.598], [-0.062, 9.37, 11.634], [-0.007, 3.998, 11.735], [2.534, 5.768, 11.775], [-2.514, 4.797, 13.297], [-0.082, 1.36, 13.318], [-1.308, 8.489, 13.234], [2.598, 2.992, 13.314], [-0.079, 6.772, 13.312], [-1.283, 3.082, 13.338], [1.262, 2.171, 14.883], [1.257, 7.598, 14.885], [-1.297, 5.796, 14.904], [3.812, 3.977, 14.905], [-0.036, 3.943, 15.023], [-0.032, 9.361, 14.982], [2.551, 5.835, 15.028], [-2.554, 7.63, 14.989], [-0.036, 1.232, 16.413], [-0.035, 6.663, 16.422], [2.558, 3.109, 16.411], [-2.556, 4.928, 16.418], [-1.291, 3.08, 16.514], [-1.295, 8.502, 16.504], [1.259, 4.888, 16.525], [-3.85, 6.69, 16.507], [-2.516, 7.507, 18.08], [2.606, 5.704, 18.095], [3.815, 3.979, 18.086], [-1.298, 5.793, 18.099], [-0.072, 4.07, 18.087], [-0.085, 9.492, 18.092]]}}], "notes_on_the_results": {"notes": ["the search could add or remove atoms at the chemical potentials given, as if from a reservoir, and the interface energy includes what that gained; had the two crystals been their only source, with pure elements left over, the same cells would give 4.77 J/m², or less if those elements reacted in turn"]}, "run_times": ["structure search with the learned potential PET-MAD, 2 runs (243 atoms): 1,002 to 1,049 s each on 16 vCPUs (AMD EPYC, Intel Xeon).", "r²SCAN relaxation in our DFT code, 2 runs (243 atoms): 486 to 576 s each on 16 vCPUs (Intel Xeon).", "r²SCAN single point in our DFT code (243 atoms): 1,258 s on 16 vCPUs (Intel Xeon).", "r²SCAN single point in our DFT code (243 atoms): 197 s on 16 vCPUs (Intel Xeon)."]}